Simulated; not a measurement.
{"formula": "YHfAg6", "space_group": "Pmm2", "property": "Bader charges", "method": {"name": "r²SCAN, with Bader's analysis of the density", "program": "our DFT code", "known_error": "In our tests on over 100 crystals, our DFT code's and VASP's mean charges of an element differed by 0.01 e in the median, and by about 0.3 e at most, in perchlorates, where our DFT code's match a calculation with all the electrons."}, "notes": ["Sites are numbered by element in the order of the structure's list, and are given only where an element's atoms differ by 0.05 e or more.", "A Bader charge is not an oxidation state: in a salt it's usually smaller, and in an alloy it also counts how the atoms share the space.", "Our own script averages the atoms' charges, and gives any maximum of the density on a bond between two like atoms of a non-metal or metalloid to those atoms.", "Electrons between the atoms, as in an electride, count as an atom's unless the density has a maximum there.", "The values leave out spin–orbit coupling."], "structure": {"cell": {"a": 4.9, "b": 6.114, "c": 5.064}, "sites": [["Y", "1a", 0, 0, 0], ["Hf", "1d", 0.5, 0.5, 0.309], ["Ag", "1b", 0, 0.5, 0.9918], ["Ag", "1c", 0.5, 0, 0.3461], ["Ag", "2g", 0, 0.2678, 0.4935], ["Ag", "2h", 0.5, 0.2602, 0.8158]], "relaxed_in": "r²SCAN", "starting_structure": "a calculated one from the Open Quantum Materials Database"}, "values": {"mean_charges_e": {"Y": 1.73, "Hf": 1.64, "Ag": -0.56}, "charges_of_unlike_sites_e": {"Ag1": -0.52, "Ag2": -0.57, "Ag3": -0.56, "Ag4": -0.59}, "mean_basin_volumes_Å3": {"Y": 14.9, "Hf": 15.0, "Ag": 20.3}}, "ground_state": {"method": "r²SCAN", "program": "our DFT code", "energy_above_hull_meV_per_atom": 54, "magnetic_order": "none"}, "run_times": {"this_property": ["Our DFT code, r²SCAN single point with Bader charges (8 atoms, 588 k-points): 54 s on 4 vCPUs (AMD EPYC)."]}}